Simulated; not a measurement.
{"formula": "Na2Ce2US6", "space_group": "C2/m", "property": "magnetic ground state among collinear orders", "method": {"name": "r²SCAN+rVV10", "program": "dft", "known_error": "On compounds of Ce, Yb and the actinides in our tests, it told rightly whether a magnet has a net moment or is an antiferromagnet in 29 of 41, and gave moments to 30 of 43 that have no magnetic order. Its competing phases and elements may have used any of our builds. Put on one zero, their energies agreed within 0.13 meV per atom in nine of ten, but about one magnetic run in fifty ended in another state."}, "notes": ["The moments are spins alone, and a site's is that within a sphere whose radius is about 0.4 of its atom's shortest bond.", "A label such as S1 counts that element's sites, in the structure's order.", "r²SCAN leaves the 4f electron of trivalent Ce at the Fermi level, which can make an insulator a metal. A partly filled 4f shell has several states in r²SCAN, and a calculation can end in one that is up to 0.1 eV per atom above the lowest.", "A partly filled 5f shell has several states in r²SCAN, and a calculation can end in one that is up to 0.1 eV per atom above the lowest, with another gap and another ranking of the magnetic orders.", "The moments on uranium are the spins alone, without the orbital moment, which opposes the spin and is usually as large or larger. The real moments on uranium, and their order, may be quite different, or they may vanish.", "r²SCAN puts the filled 5f levels of uranium too high and the empty ones too low, so the real gap may be much wider than r²SCAN's.", "The moment on Ce is the spin alone, without the orbital moment, which opposes the spin and is usually larger."], "caution": "Some of these results are doubtful; see the notes after them.", "structure": {"cell": {"a": 7.195, "b": 12.361, "c": 6.879, "beta": 110.19}, "sites": [["Na", "4g", 0, 0.1695, 0], ["Ce", "4h", 0, 0.335, 0.5], ["U", "2c", 0, 0, 0.5], ["S", "4i", 0.2368, 0, 0.2706], ["S", "8j", 0.2337, 0.1637, 0.7287]], "relaxed_in": "r²SCAN+rVV10", "starting_structure": "a calculated one from the Alexandria database"}, "values": {"magnetic_order": "ferromagnetic", "kind_of_order_is_decided_in_this_method": false, "net_moment_μB_per_formula_unit": 4.0, "magnetisation_T": 0.16, "site_moments_μB": {"Ce": 0.98, "U": 1.92, "S1": -0.04, "S2": -0.03}, "list_of_orders": null}, "ground_state": {"method": "r²SCAN+rVV10", "program": "dft", "energy_above_hull_meV_per_atom": null}, "notes_on_the_results": {"notes": ["The magnetic order is undecided, since the lowest states are too close to rank with confidence. One of them has opposed spins and no net moment, and the values are for another.", "This is the lowest state found from 19 collinear starts. With the full k-points, and relaxed only where that promised a gain, the best other state lies 0.1 meV per Ce or U atom higher. In the rougher runs, an opposed order has a gap in r²SCAN+rVV10 that is 0.07 eV wider than parallel spins'.", "An order of the f orbitals strains the crystal by up to 0.2%, which is averaged out in the structure that is given.", "The f electrons can settle in several states here, and a plain start needn't reach the lowest. So after a first relaxation and search of the magnetic orders, the DFT code searched for it, on coarse settings and with no symmetry imposed. The r²SCAN+rVV10 structure and order were then found again, starting from that search's orbitals, which have less symmetry than the structure that is given, as the final ones may. A lower state may still exist, as in a larger cell. The starts and orders that this record tells of are the second search's. Each search of the orbitals was also tried with a negligible U, of 10⁻⁶ eV, which can change where it ends. The crystal isn't compared with competing phases, since their orbitals weren't searched in that way. The ground state wasn't run with spin–orbit coupling."]}}